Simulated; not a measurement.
{"formula": "PbPuTiO6", "space_group": "P-31c", "property": "effective masses", "method": {"name": "r²SCAN without spin–orbit coupling or phonons, as the bare bands' conductivity masses, averaged over each edge's carriers at 300 K", "program": "The DFT code and BoltzTraP2 26.3.1", "known_error": "We have no test on magnets or on bands as narrow as its electrons', whose masses depend strongly on the functional, and whose real carriers often hop as small polarons."}, "notes": ["A carrier's mass is the harmonic mean over directions.", "The distance to the next band is the least at one k-point, among the states within 0.1 eV of the edge.", "A density-of-states mass is that of one band with both spins which would hold as many carriers.", "The moments are held in their order, which a real crystal may have lost at 300 K. Another order, even of nearly the same energy, can halve or double a heavy mass.", "In reality an actinide's 5f bands are much changed by spin–orbit coupling and by correlation, which are left out, so the figures for any edge that is made of them are only a rough guide.", "Coordinates of k are in the reciprocal axes of the conventional cell.", "The remaining notes are on the crystal's structure and ground state.", "A partly filled 5f shell has several states in r²SCAN, and a calculation can end in one that is up to 0.1 eV per atom above the lowest, with another gap and another ranking of the magnetic orders.", "r²SCAN puts the filled 5f levels of plutonium too high and the empty ones too low, so the real gap may be much wider than r²SCAN's, as it was by 1.5 to 2 eV in our tests of three dioxides.", "With spin–orbit coupling a gap in r²SCAN is usually too narrow, so it needn't be nearer the real one than the gap without.", "r²SCAN can choose the wrong magnetic order, or give one to a crystal that really has none."], "caution": "Some of these results are doubtful; see the notes after them.", "structure": {"cell": {"a": 5.409, "c": 10.518}, "sites": [["Pb", "2b", 0, 0, 0], ["Pu", "2c", "1/3", "2/3", 0.25], ["Ti", "2d", "2/3", "1/3", 0.25], ["O", "12i", 0.0121, 0.3821, 0.6472]], "relaxed_in": "r²SCAN", "starting_structure": "a calculated one from the Alexandria database"}, "values": {"electron_mass_mₑ": 32, "electron_masses_by_direction_mₑ": {"in the ab plane": 29, "along c": 41}, "electron_density_of_states_mass_mₑ": 23, "effective_density_of_conduction_states_at_300_K_per_cm3": 2.8e+21, "conduction_bottom_at": "near k = (0.1, 0.1, 0.15)", "distance_to_the_next_conduction_band_of_its_spin_eV": 0.0, "distance_to_the_conduction_bottom_of_the_other_spin_eV": 0.63, "hole_mass_mₑ": 1.7, "hole_masses_by_direction_mₑ": {"in the ab plane": 1.4, "along c": 3.9}, "hole_density_of_states_mass_mₑ": 1.2, "effective_density_of_valence_states_at_300_K_per_cm3": 3.2e+19, "valence_top_at": "Γ", "distance_to_the_next_valence_band_of_its_spin_eV": 0.0, "distance_to_the_valence_top_of_the_other_spin_eV": 0.71}, "ground_state": {"method": "r²SCAN", "program": "dft", "energy_above_hull_meV_per_atom": 95, "magnetic_order": "ferromagnetic", "kind_of_order_is_decided_in_this_method": false}, "notes_on_the_results": {"notes": ["Spin–orbit coupling, which is left out, takes much of r²SCAN's gap, so the real masses may be far from these, and even several times lighter.", "The conduction band comes within 0.02 eV of its bottom at Γ too.", "HSE06 puts the conduction bottom at M, so the electrons' masses may differ from these.", "HSE06 puts the valence top in the other spin, so the holes' masses may differ from these.", "The gap of these bands, 0.43 eV, is well under HSE06's, 2.00, so their edges may be other states than the real ones, or have other shapes.", "The remaining notes are on the crystal's structure and ground state.", "The ground state's moments on plutonium are the spins alone, without the orbital moments that spin–orbit coupling brings. The real moments on plutonium, and their order, may be quite different, or they may vanish.", "The magnetic order is undecided, since the lowest states are too close to rank with confidence.", "The gap depends on the order: in r²SCAN and on the same k-points, another state, with opposed spins and no net moment, has a gap that is 0.07 eV wider."]}, "run_times": {"this_property": ["r²SCAN single point with band energies, 7 runs (18 atoms, 196 k-points, spin-polarised): from 17 s (bands at 12 k-points) to 98 s (bands at 320 k-points) on 16 vCPUs, summing to 5.0 min.", "BoltzTraP2, band interpolation and Boltzmann transport (18 atoms, 8 bands, 183 irreducible k-points): 14 s on 4 vCPUs (AMD EPYC).", "Together these used 80 vCPU-minutes."]}}